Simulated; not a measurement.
{"title": "HBr breaking the Si–Si back bond of (*Si)₃SiBr, on Si(111), with one Br on each top Si atom", "sort": "cleavage of a back bond", "process": "chemical etching, by neutral molecules or atoms in a vacuum, with no ions, light or solvent", "equation": "(*Si)₃SiBr + HBr(g) → (*Si)₂SiBr₂ + *SiH", "notation": "A star marks an atom that is bound to the rest of the solid, a dot a dangling bond, and (g) one molecule or atom in the gas.", "surface": "Si(111), with one Br on each top Si atom. It was made from the H-ended face, with Br in place of each H.", "molecules": ["HBr, hydrogen bromide"], "series": [{"series": "A molecule breaks one of a surface atom's bonds (the proton's relay: none; the surface: Si(111), with one Br on each top Si atom; the site: 1; the bond: to *Si (a back bond); the atom's end groups: Br; the atom's bonds to the solid: 3)", "what_changes": "the etchant", "here": "HBr"}, {"series": "A molecule breaks one of a surface atom's bonds (the etchant: HBr; the proton's relay: none; the atom's end groups: Br; the atom's bonds to the solid: 3; the kind of bond: one to the solid)", "what_changes": "the surface and its site, and where an atom has unlike bonds the one that breaks", "here": "Si(111), with one Br on each top Si atom; site 1; (*Si)₃SiBr; bond to *Si (a back bond)"}, {"series": "A molecule breaks one of a surface atom's bonds (the etchant: HBr; the proton's relay: none; the surface: Si(111), with one Br on each top Si atom; the site: 1; the atom's end groups at first: Br; the kind of bond: one to the solid; the earlier steps' gas: HBr)", "what_changes": "the number of earlier steps on that atom", "here": "0, (*Si)₃SiBr, bond to *Si (a back bond)"}, {"series": "A molecule breaks one of a surface atom's bonds (the etchant: HBr; the proton's relay: none; the surface: Si(111), with one Br on each top Si atom; the site: 1; the atom's end groups at first: Br; the kind of bond: one to the solid; the earlier steps' gas: Br₂)", "what_changes": "the number of earlier steps on that atom", "here": "0, (*Si)₃SiBr, bond to *Si (a back bond)"}, {"series": "A molecule breaks one of a surface atom's bonds (the etchant: HX; the proton's relay: none; the surface: Si(111), with one X on each top Si atom; the site: 1; the bond: to *Si (a back bond); the atom's end groups: X; the atom's bonds to the solid: 3)", "what_changes": "the halogen X", "here": "Br"}], "method": {"slab": "The slab was cut from the bulk crystal, with 3 bilayers and an H-capped back. The lowest bilayer and its H are held. For this record DFT relaxed all but the 27 held atoms of the slab's 72 (Si₅₄H₉Br₉), in a periodic cell of 11.53 by 11.53 Å at 120° (1.15 nm²) that is 27.5 Å high.", "dft": "Plane-wave PAW DFT, with a cutoff of 510 eV (around which the plane waves fade out), a 2×2 mesh of k-points shifted from Γ by 0.5 and 0.5 of a step, Gaussian smearing of 0.01 eV and a dipole correction. Each gas is one molecule in a box, at the same cutoff. Structures were converged on r²SCAN+rVV10's own forces, to 0.03 eV/Å unless a doubt says otherwise, by our optimiser, in which a learned potential only chooses the next point. Each energy is then a single point with a search for lower electronic states, magnetic ones included. The values in HSE06-D3(BJ), rev-vdW-DF2 and RPBE are such single points on r²SCAN+rVV10's structures, and not those methods' own minima or saddles. RPBE has no dispersion term, so can put a state that dispersion binds, as it does a large adsorbed molecule, far too high.", "search": "Paths were searched with the potential PET-MAD (PET-MAD-S 1.6, learned from r²SCAN without spin), with D3(BJ) added. From 3 choices of reacting atoms it relaxed 102 poses with the bonds half made, tried to climb from 8 of them to saddles, and drove the bonds from 10 other starts, and found 7 paths, repeats included. 4 of the lowest paths were then tried in DFT. The record gives one that runs downhill from the gas if there is one, and otherwise the lowest, preferring those without side reactions. Each saddle has a negative curvature in DFT, and was followed down on both sides. A lower path, or another reaction altogether, may exist. Any barrier between the gas and the path's start wasn't searched for in DFT. Beside those counts, a second search from 29 new starts, with another learned potential, offered DFT two further paths. The lowest product was also sought by a second search, from new starts.", "zero_point_terms": "They are harmonic, from the vibrations of 11 atoms at and around the reacting bonds, with all the others held.", "warnings": "The optimiser's points go through the program's interface for dynamics, which can warn of a trajectory's energy whenever the search jumps to an unrelated structure. A real change of electronic state at a given structure shows against its single point, and is then listed as a doubt."}, "known_errors": ["Where 17 saddles from the same search were set against experiments, mostly for small molecules on silicon and metals, r²SCAN+rVV10's energy from the gas was off by 0.38 eV on average (70% of their mean size), and too low in 16. Against seven measured activation energies of eliminations from silanes, halodisilanes and germanes in the gas, r²SCAN+rVV10 with zero-point terms was off by 0.18 eV on average (8%), and missed our mark on the changes between like reactions (0.28 eV off, or about 100% of their mean size). On those molecules ωB97M-V (7%) and CCSD(T) (5%) met our marks. The highest step of one atom's removal didn't predict the measured activation energies of eight whole etches of Si and SiO₂, and missed our mark. Three of those, all by halogens or their atoms, had a stage for which no path to a stable product was found, and the other five were off by 0.8 eV on average (about 80%).", "In a random 44 steps with a whole barrier, a harder search from another seed moved that by a mean 0.04 eV (3%), and lowered no highest saddle by over 0.05 eV, but in two it found only a barrier 0.3 or 0.5 eV (5 or 48%) higher. Of eight with a partial or stray path, it lowered one by 1.05 eV (75% of those barriers' mean). Of 11 with no barrier, it gave a saddle in one. ", "Energies are electronic ones, extrapolated to no smearing, with no zero-point, thermal or entropy terms and no spin–orbit coupling. They hold for this slab and coverage, and the slab's size wasn't varied for this case."], "doubts": ["Some of these results are doubtful; see the notes after them."], "reacting_bonds": {"mechanism_searched": "The reacting Si atom gains Br, and the Si atom from which it parts gains H.", "site_and_mechanism": "directly", "bonds_to_form": ["Si46–Br73", "Si45–H74"], "bonds_to_break": ["Br73–H74", "Si46–Si45"]}, "outcome": "One saddle was found on the path.", "values": [{"quantity": "barrier", "definition": "The energy of the saddle less that of the path's start.", "eV": {"r²SCAN+rVV10": 4.02, "HSE06-D3(BJ)": 3.91, "rev-vdW-DF2": 3.8, "RPBE": 4.6}, "agreement": "The slab's 3 methods with dispersion span 0.22 eV, or 5% of r²SCAN+rVV10's value.", "zero_point_term_to_add_eV": {"r²SCAN+rVV10": -0.02}}, {"quantity": "saddle's energy from the gas", "definition": "The energy of the saddle less that of the reactants apart. It's negative where the saddle lies below the gas's level.", "eV": {"r²SCAN+rVV10": 3.83, "HSE06-D3(BJ)": 3.69, "rev-vdW-DF2": 3.62, "RPBE": 4.66}, "agreement": "The slab's 3 methods with dispersion agree on the sign, and span 0.21 eV, or 5% of r²SCAN+rVV10's value. RPBE, without dispersion, has the same sign as r²SCAN+rVV10.", "zero_point_term_to_add_eV": {"r²SCAN+rVV10": 0.0}}, {"quantity": "reverse barrier", "definition": "The energy of the saddle less that of the path's end.", "eV": {"r²SCAN+rVV10": 1.41, "HSE06-D3(BJ)": 1.46, "rev-vdW-DF2": 1.29, "RPBE": 1.33}, "agreement": "The slab's 3 methods with dispersion span 0.17 eV, or 12% of r²SCAN+rVV10's value.", "zero_point_term_to_add_eV": {"r²SCAN+rVV10": -0.07}}, {"quantity": "largest rise", "definition": "Each method's own largest rise from one state to a later one, between the reactants and the products, among the states that it calculated. In r²SCAN+rVV10 it's from the path's start to the saddle.", "eV": {"r²SCAN+rVV10": 4.02, "HSE06-D3(BJ)": 3.91, "rev-vdW-DF2": 3.8, "RPBE": 4.66}, "agreement": "The slab's 3 methods with dispersion span 0.22 eV, or 5% of r²SCAN+rVV10's value.", "zero_point_term_to_add_eV": {"r²SCAN+rVV10": -0.02}}, {"quantity": "adsorption energy", "definition": "The energy of the path's start less that of the reactants apart. It's negative where the gas binds, before it reacts. Only places near the reacting sites were searched.", "eV": {"r²SCAN+rVV10": -0.19, "HSE06-D3(BJ)": -0.22, "rev-vdW-DF2": -0.17, "RPBE": 0.06}, "agreement": "The slab's 3 methods with dispersion agree on the sign, and span 0.05 eV, or 26% of r²SCAN+rVV10's value. RPBE, without dispersion, has the opposite sign to r²SCAN+rVV10.", "zero_point_term_to_add_eV": {"r²SCAN+rVV10": 0.02}}, {"quantity": "reaction energy", "definition": "The energy of the path's end less that of the reactants apart. It's negative where the step releases energy. The product is the minimum in which this path ends, and may not be the lowest.", "eV": {"r²SCAN+rVV10": 2.42, "HSE06-D3(BJ)": 2.23, "rev-vdW-DF2": 2.33, "RPBE": 3.32}, "agreement": "The slab's 3 methods with dispersion agree on the sign, and span 0.19 eV, or 8% of r²SCAN+rVV10's value. RPBE, without dispersion, has the same sign as r²SCAN+rVV10.", "zero_point_term_to_add_eV": {"r²SCAN+rVV10": 0.07}}], "rate_constants": {"about": "log₁₀ of rates in s⁻¹ over one saddle at one site, by harmonic transition-state theory. Each takes its method's energies, and r²SCAN+rVV10's quantum vibrations of the atoms that the zero-point terms cover, with those under 50 cm⁻¹ raised to that. The spread is that of the methods with dispersion. It isn't the whole error, since tunnelling, other paths, anharmonic motion and the other atoms' entropy are left out. None is given where a barrier is too low for the theory, or from a molecule that the method binds by under 3kT. They haven't been checked against measurements, and aren't rates of growth or etching.", "tables": [{"of": "From the gas over the saddle. It's for a free site and an ideal gas at 1 Torr, and holds while adsorbed molecules mostly desorb again. None is given where they would mostly fill the site.", "rates": [{"celsius": 25, "log10_per_second": {"r²SCAN+rVV10": -62.7, "HSE06-D3(BJ)": -60.5, "rev-vdW-DF2": -59.3, "RPBE": -76.8}, "spread_in_decades": 3.4}, {"celsius": 250, "log10_per_second": {"r²SCAN+rVV10": -34.9, "HSE06-D3(BJ)": -33.6, "rev-vdW-DF2": -33.0, "RPBE": -43.0}, "spread_in_decades": 1.9}, {"celsius": 600, "log10_per_second": {"r²SCAN+rVV10": -20.0, "HSE06-D3(BJ)": -19.3, "rev-vdW-DF2": -18.9, "RPBE": -24.8}, "spread_in_decades": 1.1}]}, {"of": "From the path's start over the saddle. The molecule can desorb instead, so this doesn't rank gases by how readily they react.", "rates": [{"celsius": 25, "log10_per_second": {"r²SCAN+rVV10": -56.4, "HSE06-D3(BJ)": -54.6, "rev-vdW-DF2": -52.6, "RPBE": null}, "spread_in_decades": 3.8}, {"celsius": 250, "log10_per_second": {"r²SCAN+rVV10": -27.6, "HSE06-D3(BJ)": -26.5, "rev-vdW-DF2": -25.4, "RPBE": null}, "spread_in_decades": 2.2}]}, {"of": "Backwards from the path's end over the saddle.", "rates": [{"celsius": 25, "log10_per_second": {"r²SCAN+rVV10": -10.0, "HSE06-D3(BJ)": -11.0, "rev-vdW-DF2": -8.0, "RPBE": -8.8}, "spread_in_decades": 3.0}, {"celsius": 250, "log10_per_second": {"r²SCAN+rVV10": -0.2, "HSE06-D3(BJ)": -0.7, "rev-vdW-DF2": 1.0, "RPBE": 0.6}, "spread_in_decades": 1.7}, {"celsius": 600, "log10_per_second": {"r²SCAN+rVV10": 5.1, "HSE06-D3(BJ)": 4.8, "rev-vdW-DF2": 5.8, "RPBE": 5.6}, "spread_in_decades": 1.0}]}]}, "notes": ["A separate search over sites and conformers found no product of this equation alone that lies more than 0.05 eV below this path's."], "states": {"about": "All of these are r²SCAN+rVV10's, unless a key names another method. An atom's number is its place in the cell, and a bonded neighbour is any atom within about 1.3 times the sum of the covalent radii, which at a saddle can be a mere contact. Energies count from the surface before the step, with any arriving gas far away. An imaginary wavenumber is from DFT's curvature along a direction that the optimiser's model gave, so its size is a lower limit. Stiff vibrations are the harmonic ones above 1300 cm⁻¹, of the atoms around the reacting bonds alone. Bader's charges are left out where their basins were doubtful, and on a slab with covalent bonds between like atoms, where their signs can mislead. Löwdin's are on another scale, and are too positive by the electrons that their orbitals miss, as their mean shows. A slab's gap and edges are those of the whole thin slab at its k-points, surface states and underside included, so they aren't the material's own. Those points omit Γ, so they can overstate even the slab's gap, and serve only to compare states. Where a molecule has no bound empty level, its LUMO is a state of its box. The dipole is the whole cell's, and is positive where its positive end is on top.", "in_order": [{"state": "the surface before the step", "is": "a minimum", "lengths_Å": {"Si46–Si45": 2.35}, "bonded_neighbours_Å": {"Si45": "Si46 2.35, Si54 2.35, Si48 2.35, Si30 2.36", "Si46": "Br64 2.23, Si45 2.35, Si37 2.35, Si43 2.35"}, "loewdin_charges_e": {"Si45": -0.02, "Si46": 0.31, "mean of all atoms": 0.04}, "gap_eV": {"r²SCAN+rVV10": 1.27, "HSE06-D3(BJ)": 1.71}, "band_edges_from_the_vacuum_eV": {"r²SCAN+rVV10": {"highest_filled": -5.68, "lowest_empty": -4.41}, "HSE06-D3(BJ)": {"highest_filled": -5.99, "lowest_empty": -4.28}}, "dipole_e_Å": -0.49}, {"state": "the arriving gas", "is": "a molecule of HBr", "lengths_Å": {"Br73–H74": 1.42}, "stiff_vibrations_per_cm": [2637], "bonded_neighbours_Å": {"Br73": "H74 1.42", "H74": "Br73 1.42"}, "loewdin_charges_e": {"Br73": -0.14, "H74": 0.22, "mean of all atoms": 0.04}, "homo_lumo_gap_eV": {"r²SCAN+rVV10": 6.8, "HSE06-D3(BJ)": 7.31}}, {"state": "the path's start", "is": "a minimum", "energy_eV": -0.19, "lengths_Å": {"Si46–Br73": 5.88, "Si45–H74": 5.27, "Br73–H74": 1.43, "Si46–Si45": 2.35}, "stiff_vibrations_per_cm": [2553], "bonded_neighbours_Å": {"Si45": "Si46 2.35, Si54 2.35, Si48 2.35, Si30 2.36", "Si46": "Br64 2.23, Si45 2.35, Si37 2.35, Si43 2.35", "Br73": "H74 1.43", "H74": "Br73 1.43"}, "loewdin_charges_e": {"Si45": -0.02, "Si46": 0.31, "Br73": -0.14, "H74": 0.19, "mean of all atoms": 0.04}, "gap_eV": {"r²SCAN+rVV10": 1.27, "HSE06-D3(BJ)": 1.71}, "dipole_e_Å": -0.68}, {"state": "the saddle", "is": "a saddle", "energy_eV": 3.83, "lengths_Å": {"Si46–Br73": 3.0, "Si45–H74": 1.67, "Br73–H74": 2.13, "Si46–Si45": 2.71}, "angles_deg": {"H74–Br73–Si46": 34, "Si45–Si46–Br73": 80, "Br73–H74–Si45": 150, "Si46–Si45–H74": 37}, "imaginary_wavenumber_per_cm": 303, "stiff_vibrations_per_cm": [1370], "bonded_neighbours_Å": {"Si45": "H74 1.67, Si54 2.34, Si30 2.37, Si48 2.38, Si46 2.71", "Si46": "H74 1.71, Br64 2.20, Si43 2.32, Si37 2.36, Si45 2.71", "Br73": "Si49 2.52", "H74": "Si45 1.67, Si46 1.71"}, "loewdin_charges_e": {"Si45": 0.12, "Si46": 0.42, "Br73": -0.2, "H74": 0.03, "mean of all atoms": 0.04}, "gap_eV": {"r²SCAN+rVV10": 1.16, "HSE06-D3(BJ)": 1.61}, "dipole_e_Å": -0.51, "other_bonds_since_the_reactants": "Si49–Br73 formed"}, {"state": "the path's end", "is": "a minimum", "energy_eV": 2.42, "lengths_Å": {"Si46–Br73": 2.2, "Si45–H74": 1.5, "Br73–H74": 2.74, "Si46–Si45": 3.38}, "stiff_vibrations_per_cm": [2028], "bonded_neighbours_Å": {"Si45": "H74 1.50, Si30 2.34, Si54 2.34, Si48 2.34, Br73 2.88", "Si46": "Br73 2.20, Br64 2.24, Si37 2.39, Si43 2.39", "Br73": "Si46 2.20, Si45 2.88", "H74": "Si45 1.50"}, "loewdin_charges_e": {"Si45": 0.15, "Si46": 0.49, "Br73": -0.06, "H74": -0.11, "mean of all atoms": 0.04}, "gap_eV": {"r²SCAN+rVV10": 1.29, "HSE06-D3(BJ)": 1.74}, "dipole_e_Å": -0.46, "other_bonds_since_the_reactants": "Si45–Br73 formed"}]}, "structures": {"about": "Positions in Å of the reacting groups and the atoms that hold them, with the vacuum along +z. The minima and saddles are r²SCAN+rVV10's. The slab is periodic in its plane, so two bonded atoms may be printed a cell apart.", "the path's start": "Si30 3.84 2.22 11.42; Si37 5.77 5.55 13.77; Si43 1.92 5.55 13.77; Si45 3.84 2.22 13.77; Si46 3.84 4.44 14.53; Si48 5.77 1.11 14.53; Si49 7.69 4.44 14.53; Si54 1.92 1.11 14.54; Br64 3.83 4.45 16.76; Br73 5.78 3.29 19.97; H74 5.79 3.28 18.55", "the saddle": "Si30 3.87 2.26 11.42; Si37 5.81 5.55 13.81; Si43 1.85 5.50 13.71; Si45 3.86 2.07 13.79; Si46 3.80 4.65 14.64; Si48 5.80 0.95 14.56; Si49 7.63 4.38 14.77; Si54 1.88 1.09 14.57; Br64 3.26 4.95 16.75; Br73 5.93 3.55 16.43; H74 4.50 3.12 14.92", "the path's end": "Si30 3.84 2.12 11.35; Si37 5.76 5.67 13.90; Si43 1.94 5.65 13.90; Si45 3.86 2.19 13.68; Si46 3.85 5.18 15.25; Si48 5.80 1.16 14.50; Si49 7.68 4.51 14.59; Si54 1.91 1.18 14.50; Br64 3.85 6.20 17.25; Br73 3.91 3.28 16.35; H74 3.87 3.69 13.65"}, "notes_on_the_results": {"doubts": ["Another proposed path, which might be lower, came to nothing in DFT. A fragment took another site first."]}, "run_times": ["r²SCAN+rVV10 relaxation, with the learned potential PET-MAD choosing the steps, 7 runs (72 to 74 atoms): 26 to 84 s each on 16 vCPUs (AMD EPYC).", "r²SCAN+rVV10 single point, with a search for lower electronic states, 10 runs (72 to 74 atoms): 44 to 97 s each on 16 vCPUs (AMD EPYC, Intel Xeon).", "search for the step's paths with the learned potential PET-MAD and D3(BJ) (74 atoms): 892 s on 16 vCPUs (Intel Xeon).", "starts for a second search with the learned potential PET-MAD and D3(BJ) (74 atoms): 195 s on 8 vCPUs (AMD EPYC).", "searches for saddles and their ends with a learned potential, and not DFT (74 atoms): 16 s on one shared H100.", "single points on a second search's paths with the learned potential PET-MAD and D3(BJ) (74 atoms): 34 s on 4 vCPUs (AMD EPYC).", "r²SCAN+rVV10 relaxation of a molecule in the DFT code, with the learned potential PET-MAD choosing the steps (2 atoms): 11 s on 8 vCPUs (AMD EPYC).", "r²SCAN+rVV10 single point of a molecule in the DFT code, with a search for lower electronic states (2 atoms): 13 s on 8 vCPUs (AMD EPYC).", "r²SCAN+rVV10 search for saddles and their ends in the DFT code, with the learned potential PET-MAD choosing the steps (74 atoms): 2,149 s on 16 vCPUs (AMD EPYC).", "search for the lowest product with the learned potential PET-MAD and D3(BJ) (74 atoms): 175 s on 16 vCPUs (AMD EPYC).", "first guesses at the step's saddles with the learned potential PET-MAD and D3(BJ) (74 atoms): 110 s on 16 vCPUs (Intel Xeon).", "relaxations with a learned potential, and not DFT (74 atoms): 24 s on one shared H100.", "checks of the proposed structures with the learned potential PET-MAD and D3(BJ) (74 atoms): 14 s on 8 vCPUs (AMD EPYC).", "rev-vdW-DF2 single point of a molecule in the DFT code, with a search for lower electronic states (2 atoms): 11 s on 8 vCPUs (AMD EPYC).", "RPBE single point of a molecule in the DFT code, with a search for lower electronic states (2 atoms): 6 s on 8 vCPUs (AMD EPYC).", "HSE06-D3(BJ) single point of a molecule in the DFT code, with a search for lower electronic states (2 atoms): 15 s on 8 vCPUs (AMD EPYC).", "rev-vdW-DF2 single point, with a search for lower electronic states (72 atoms): 43 s on 16 vCPUs (AMD EPYC).", "RPBE single point, with a search for lower electronic states (72 atoms): 25 s on 16 vCPUs (AMD EPYC).", "HSE06-D3(BJ) single point, with a search for lower electronic states (72 atoms): 13 s on one H200.", "rev-vdW-DF2 single points on 3 structures in the DFT code, with a search for lower electronic states (74 atoms): 178 s on 16 vCPUs (AMD EPYC).", "RPBE single points on 3 structures in the DFT code, with a search for lower electronic states (74 atoms): 134 s on 16 vCPUs (AMD EPYC).", "HSE06-D3(BJ) single points on 3 structures in the DFT code, with a search for lower electronic states (74 atoms): 42 s on one H100.", "r²SCAN+rVV10 force constants by finite differences in the DFT code, 4 runs (72 to 74 atoms): 612 to 837 s each on 16 vCPUs (AMD EPYC 9755).", "r²SCAN+rVV10 force constants by finite differences in the DFT code (2 atoms): 19 s on 8 vCPUs (AMD EPYC)."]}